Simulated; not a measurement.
{"formula": "Zr2MoSi2", "space_group": "P4/mbm", "property": "plasma frequency and Fermi velocity", "method": {"name": "r²SCAN", "program": "The DFT code and BoltzTraP2 26.3.1", "known_error": "In our tests on 28 metals, its plasma frequencies missed the measured ones by 13% in the median and were mostly too high, most of all in the magnets Fe and FeSn, at 1.7 and 2.6 times the measured."}, "notes": ["BoltzTraP2 interpolated the bands from 308 irreducible k-points. The sums over the Fermi surface are at 300 K, without spin–orbit coupling. The plasma frequency is Drude's, unscreened. All electrons are taken to have one mean free path λ, which isn't calculated. Correlations that make electrons heavier are left out."], "structure": {"cell": {"a": 6.714, "c": 3.796}, "sites": [["Zr", "4g", 0.175, 0.675, 0], ["Mo", "2b", 0, 0, 0.5], ["Si", "4h", 0.3726, 0.8726, 0.5]], "relaxed_in": "r²SCAN", "starting_structure": "a calculated one from the Alexandria database"}, "values": {"plasma_frequency_eV": 2.48, "rms_fermi_velocity_1e5_m_per_s": 3.64, "resistivity_times_mean_free_path_1e-16_ohm_m2": 31.2}, "ground_state": {"method": "r²SCAN", "program": "dft", "energy_above_hull_meV_per_atom": 8, "magnetic_order": "none"}, "notes_on_the_results": {"notes": ["On their own k-mesh, these sums have 0.30 states per eV and atom at the Fermi level.", "The resistivity times λ is 32.1 × 10⁻¹⁶ Ω m² in the ab plane and 29.6 along c, with a harmonic mean of 31.2."]}, "run_times": {"this_property": ["r²SCAN single point with band energies (10 atoms, 252 k-points, bands at 54 k-points): 17 s on 4 vCPUs (AMD EPYC).", "r²SCAN single point with band energies, 4 runs (10 atoms, 252 k-points): from 9 s (bands at 130 k-points) to 15 s (bands at 308 k-points) on 16 vCPUs (AMD EPYC), summing to 46 s.", "BoltzTraP2, band interpolation and Boltzmann transport, 3 runs (10 atoms, 7 bands): from 3 s (54 irreducible k-points) to 4 s (308 irreducible k-points) on 4 vCPUs (Intel Xeon), summing to 10 s.", "Together these used 14 vCPU-minutes."]}}